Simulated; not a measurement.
{"material": "amorphous Si₆₅Zn₃₅ oxide", "family": "optical oxide films and glasses", "design": {"base": "Si", "second": "Zn", "second_percent": 35, "third": null, "third_percent": 0, "fourth": null, "fourth_percent": 0}, "nominal_atomic_percent": {"O": 62.26, "Si": 24.53, "Zn": 13.21}, "method": "One cell of this glass, which learned potentials quenched from the melt and DFT then relaxed. One cell's values scatter about the glass's. Springs kept the hot anions from pairing. So fast a quench leaves more disorder than a real glass has, and the composition may really crystallise or unmix. VASP then calculated the cells in r²SCAN+rVV10 at one k-point, without spin. A cell counts as relaxed if no force is over 0.15 eV/Å. A learned potential proposes how the ions follow a strain or a field, and directions in which it slides are pinned. That can leave one cell's modulus a fifth too high. The moduli are Voigt's averages, an upper bound. Neighbours are counted within 1.32 times the cation's usual distance to its three nearest anions, and their means are over the cations. The mean bond length averages each kind of bond's median. The formation energy is from the elements' crystals and molecules, whose runs had their own cutoff and k-meshes, with no correction. The electrons' responses are plain r²SCAN's. The spectrum is of independent electrons on a finer mesh, with the empty bands raised by HSE06's shift. Tauc's line is fitted where α is 30,000 to 200,000 per cm, and no gap is given where it ends well below the cells' lowest transitions. The index is at 633 nm, from ε∞ in a finite field, with that spectrum's dispersion.", "check_against_measurements": {"summary": "Against measurements on dense films and bulk glasses of oxides and oxynitrides, this method's mean error, and its root-mean-square error in a change, were: density 1% low and 5% (45 cases); Young's modulus 18% low and 21% (29 cases); index 1% high and 3% (34 cases); dielectric constant κ 3% low and 37% (76 cases); Tauc gap 13% low and 23% (31 cases, and 1 with no value). Over amorphous materials of all sorts, they were 1% high and 2% for 50 bond lengths, and 1% high and 13% for 53 coordination numbers. No formation energy or thermal conductivity was compared.", "properties": {"density": {"bar": "met", "least_change_taken_as_resolved": "12%"}, "Young's modulus": {"bar": "missed, with an error in a change of 21% (23% among films), against a bar of 11% and 64% for predicting no change", "least_change_taken_as_resolved": "26%"}, "refractive index": {"bar": "missed, with an error in a change of 4.1% among films, against a bar of 3.5% and 19% for predicting no change", "least_change_taken_as_resolved": "7%"}, "dielectric constant κ": {"bar": "missed, with an error in a change of 37% (45% among films), against a bar of 15% and 90% for predicting no change", "least_change_taken_as_resolved": "57%"}, "Tauc gap": {"bar": "missed, with an error in a change of 23%, against a bar of 9% and 39% for predicting no change", "least_change_taken_as_resolved": "26%"}, "mean bond length": {"bar": "missed, with an error in a change of 2.7% among films, against a bar of 2% and 22% for predicting no change", "least_change_taken_as_resolved": "4%"}, "mean coordination number": {"bar": "missed, with an error in a change of 13% (15% among films), against a bar of 10% and 69% for predicting no change", "least_change_taken_as_resolved": "17%"}}}, "atoms_in_the_cell": {"O": 61, "Si": 24, "Zn": 13}, "density_g_per_cm3": 3.126, "youngs_modulus_gpa": 70.747, "mean_coordination": 3.973, "mean_bond_length_angstrom": 1.743, "formation_energy_ev_per_atom": -2.599, "static_dielectric_constant": 6.234, "refractive_index": 1.593, "bulk_modulus_gpa": 49.467, "shear_modulus_gpa": 28.038, "electronic_dielectric_constant": 2.501, "hse06_gap_between_levels_at_gamma_ev": 5.054, "failures": [], "structure_from_the_learned_potential": {"cubic_cell_side_angstrom": 11.065, "positions_angstrom": {"O": [[9.355, 9.032, 8.824], [3.642, 8.783, 10.19], [8.36, 8.689, 0.858], [7.618, 5.107, 9.839], [9.199, 2.031, 6.149], [1.061, 4.055, 7.832], [9.537, 4.589, 5.16], [1.48, 4.684, 10.416], [0.22, 9.834, 7.403], [10.917, 0.417, 3.285], [7.117, 3.411, 1.593], [1.103, 2.141, 9.61], [10.799, 7.315, 6.401], [8.03, 2.78, 3.911], [4.466, 4.23, 4.242], [6.815, 0.935, 2.213], [3.496, 6.769, 8.6], [2.458, 2.688, 3.578], [7.117, 10.793, 10.519], [2.078, 4.614, 1.926], [0.583, 1.304, 0.942], [3.165, 7.472, 3.636], [4.353, 9.993, 4.165], [3.283, 6.357, 0.187], [10.156, 3.92, 9.81], [5.603, 6.959, 10.106], [6.97, 8.703, 5.131], [4.998, 0.499, 8.932], [0.263, 9.426, 4.854], [6.733, 0.11, 4.607], [3.012, 9.332, 1.607], [7.319, 3.795, 6.285], [4.903, 7.494, 6.317], [6.986, 6.306, 1.098], [1.251, 4.921, 4.44], [6.343, 8.599, 2.309], [8.538, 10.51, 6.275], [7.409, 7.243, 7.244], [9.406, 0.594, 8.307], [4.494, 2.613, 7.214], [11.016, 8.953, 2.323], [0.031, 3.075, 2.858], [4.806, 10.753, 0.411], [5.802, 2.052, 10.778], [4.804, 0.143, 6.379], [9.704, 6.508, 10.645], [2.414, 0.039, 10.652], [8.748, 7.062, 2.778], [0.948, 6.777, 1.159], [9.365, 5.605, 8.088], [5.441, 5.243, 7.543], [0.003, 10.749, 9.944], [4.502, 2.889, 1.896], [5.376, 4.538, 0.034], [6.71, 6.12, 4.898], [9.214, 1.759, 1.749], [6.934, 1.312, 7.417], [2.154, 8.35, 6.431], [4.726, 1.626, 4.216], [8.911, 9.876, 3.733], [3.158, 5.418, 6.401]], "Si": [[0.658, 3.705, 9.398], [8.544, 3.294, 5.364], [4.235, 6.27, 7.265], [1.389, 3.865, 3.214], [10.74, 1.622, 2.223], [7.794, 2.167, 2.411], [3.979, 7.217, 10.07], [6.535, 7.359, 5.896], [5.129, 0.185, 4.784], [8.458, 0.891, 7.038], [1.898, 5.593, 0.629], [3.391, 9.982, 0.193], [1.007, 0.809, 10.544], [7.815, 10.04, 4.912], [10.314, 10.334, 8.575], [10.551, 9.914, 3.53], [5.692, 3.175, 0.85], [0.625, 8.705, 6.274], [6.415, 5.718, 10.788], [5.709, 0.503, 10.389], [7.558, 7.622, 1.828], [5.29, 1.208, 7.505], [4.064, 2.865, 3.449], [9.304, 5.323, 9.697]], "Zn": [[4.49, 8.639, 2.712], [9.301, 7.506, 7.618], [7.078, 10.318, 1.533], [10.185, 7.478, 1.175], [3.11, 5.74, 4.441], [8.095, 9.252, 10.134], [2.866, 3.645, 7.304], [7.41, 5.232, 7.654], [3.493, 8.716, 5.276], [5.477, 4.065, 5.873], [1.716, 8.083, 2.416], [0.119, 5.31, 6.136], [8.465, 5.864, 4.178]]}}, "structure_relaxed_by_dft": {"cubic_cell_side_angstrom": 10.992, "positions_angstrom": {"O": [[9.319, 8.908, 8.799], [3.651, 8.752, 10.073], [8.296, 8.565, 0.903], [7.529, 5.004, 9.798], [9.151, 1.979, 6.168], [1.041, 4.061, 7.744], [9.541, 4.517, 5.204], [1.498, 4.665, 10.306], [0.22, 9.77, 7.362], [10.832, 0.458, 3.267], [7.003, 3.382, 1.619], [1.092, 2.126, 9.494], [10.735, 7.25, 6.357], [8.064, 2.749, 3.873], [4.407, 4.338, 4.017], [6.763, 0.902, 2.229], [3.472, 6.694, 8.53], [2.405, 2.7, 3.591], [7.176, 10.662, 10.512], [2.091, 4.579, 1.887], [0.63, 1.316, 0.928], [3.119, 7.515, 3.595], [4.307, 10.053, 4.085], [3.278, 6.35, 0.189], [10.087, 3.877, 9.774], [5.593, 6.902, 10.034], [6.9, 8.664, 5.088], [5.045, 0.284, 8.912], [0.258, 9.362, 4.814], [6.705, 0.184, 4.635], [2.949, 9.298, 1.552], [7.255, 3.743, 6.2], [4.83, 7.454, 6.217], [6.9, 6.204, 1.147], [1.178, 4.969, 4.349], [6.298, 8.509, 2.361], [8.473, 10.404, 6.295], [7.322, 7.179, 7.21], [9.335, 0.559, 8.339], [4.366, 2.504, 7.448], [10.909, 8.934, 2.276], [10.981, 3.102, 2.785], [4.845, 10.629, 0.471], [5.815, 1.99, 10.671], [4.751, 0.148, 6.354], [9.567, 6.472, 10.568], [2.494, 0.12, 10.534], [8.708, 6.97, 2.812], [0.921, 6.728, 1.128], [9.258, 5.518, 8.029], [5.351, 5.184, 7.336], [0.067, 10.631, 9.915], [4.401, 2.75, 1.829], [5.274, 4.469, 0.025], [6.688, 6.098, 4.83], [9.138, 1.739, 1.661], [6.875, 1.303, 7.433], [2.162, 8.297, 6.386], [4.737, 1.765, 4.271], [8.831, 9.844, 3.714], [3.03, 5.391, 6.309]], "Si": [[0.651, 3.688, 9.309], [8.531, 3.231, 5.351], [4.137, 6.228, 7.147], [1.348, 3.874, 3.17], [10.659, 1.634, 2.168], [7.742, 2.141, 2.39], [3.971, 7.183, 9.98], [6.468, 7.332, 5.858], [5.096, 0.281, 4.772], [8.387, 0.859, 7.069], [1.9, 5.566, 0.601], [3.404, 9.943, 0.162], [1.048, 0.815, 10.455], [7.751, 10.004, 4.911], [10.257, 10.227, 8.568], [10.471, 9.881, 3.502], [5.612, 3.096, 0.821], [0.626, 8.645, 6.236], [6.342, 5.637, 10.75], [5.758, 0.417, 10.354], [7.486, 7.508, 1.887], [5.223, 1.154, 7.549], [4.002, 2.886, 3.389], [9.205, 5.256, 9.641]], "Zn": [[4.447, 8.661, 2.656], [9.226, 7.419, 7.556], [7.14, 10.214, 1.586], [10.103, 7.435, 1.157], [3.009, 5.785, 4.355], [8.02, 9.047, 10.084], [2.899, 3.618, 7.278], [7.294, 5.128, 7.637], [3.457, 8.778, 5.21], [5.644, 4.392, 5.445], [1.673, 8.064, 2.373], [0.217, 5.241, 6.178], [8.54, 5.802, 4.231]]}}, "run_times": ["melt and quench on the learned potential PET-MAD-S 1.6 (with VASP's single points, to correct its pressure), 6 runs (98 to 101 atoms): 3,765 to 8,318 s each on 4 vCPUs (AMD EPYC, Intel Xeon).", "r²SCAN+rVV10 relaxation in VASP, 6 runs (98 to 101 atoms): 689 to 4,106 s each on 16 vCPUs (AMD EPYC, Intel Xeon).", "r²SCAN response to a field in VASP, 4 runs (98 to 101 atoms): 1,002 to 2,077 s each on 16 vCPUs (AMD EPYC, Intel Xeon).", "r²SCAN+rVV10 force constants in VASP, 4 runs (98 to 101 atoms): 1,300 to 1,923 s each on 16 vCPUs (AMD EPYC).", "r²SCAN+rVV10 elastic constants in VASP, 6 runs (98 to 101 atoms): 1,594 to 3,095 s each on 16 vCPUs (AMD EPYC, Intel Xeon).", "HSE06 levels in VASP, 4 runs (98 to 101 atoms): 125 to 231 s each on 16 vCPUs (AMD EPYC, Intel Xeon).", "r²SCAN optical spectrum in VASP, 4 runs (98 to 101 atoms): 393 to 773 s each on 16 vCPUs (AMD EPYC, Intel Xeon).", "r²SCAN response to a field in VASP (again, by damped steps, as the Born charges had missed their sum rule), 2 runs (98 atoms): 1,152 to 1,429 s each on 16 vCPUs (Intel Xeon)."]}